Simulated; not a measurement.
{"formula": "BiNi2SnO6", "space_group": "R3", "property": "Bader charges", "method": {"name": "r²SCAN+U (U = 2.4 eV on Ni), with Bader's analysis of the density", "program": "our DFT code", "known_error": "In our tests on over 100 crystals, our DFT code's and VASP's mean charges of an element differed by 0.01 e in the median, and by about 0.3 e at most, in perchlorates, where our DFT code's match a calculation with all the electrons."}, "notes": ["A Bader charge is not an oxidation state: in a salt it's usually smaller, and in an alloy it also counts how the atoms share the space.", "Our own script averages the atoms' charges, and gives any maximum of the density on a bond between two like atoms of a non-metal or metalloid to those atoms.", "The values leave out spin–orbit coupling.", "The remaining notes are on the crystal's structure and ground state.", "In our tests on oxides of divalent Mn or Ni, the gap in r²SCAN with a U was mostly too narrow, by up to 1.8 eV.", "r²SCAN+U can choose the wrong magnetic order, or give one to a crystal that really has none."], "structure": {"cell": {"a": 5.344, "c": 14.21}, "sites": [["Bi", "3a", 0, 0, 0], ["Ni", "3a", 0, 0, 0.2099], ["Ni", "3a", 0, 0, 0.7147], ["Sn", "3a", 0, 0, 0.5077], ["O", "9b", 0.0272, 0.3552, 0.7819], ["O", "9b", 0.0644, 0.703, 0.2778]], "relaxed_in": "r²SCAN+U (U = 2.4 eV on Ni)", "starting_structure": "a calculated one from the Alexandria database"}, "values": {"mean_charges_e": {"Bi": 2.19, "Ni": 1.32, "Sn": 2.52, "O": -1.23}, "mean_basin_volumes_Å3": {"Bi": 15.4, "Ni": 8.9, "Sn": 10.6, "O": 12.2}}, "ground_state": {"method": "r²SCAN+U", "program": "our DFT code", "energy_above_hull_meV_per_atom": 66, "magnetic_order": "antiferromagnetic"}, "run_times": {"this_property": ["Our DFT code, r²SCAN+U single point with Bader charges (20 atoms, 400 k-points, spin-polarised): 84 s on 16 vCPUs (AMD EPYC)."]}}